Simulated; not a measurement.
{"formula": "V3Al", "space_group": "P4/mmm", "property": "altermagnetism and spin splitting", "method": {"name": "r²SCAN", "program": "dft", "known_error": "Its classing of a given order agreed with a second analysis for all 137 antiferromagnets in our tests, so it is as sure as the calculated order and structure."}, "notes": ["The remaining notes are on the crystal's structure and ground state.", "r²SCAN can give a metal moments that are too large, or that the real one lacks, and can choose the wrong order.", "r²SCAN's large moments on V made several metals' volumes over 5% too large in our tests."], "caution": "The crystal's structure or ground state is in some doubt; see the notes after the results.", "structure": {"cell": {"a": 4.235, "c": 3.167}, "sites": [["V", "1a", 0, 0, 0], ["V", "2e", 0, 0.5, 0.5], ["Al", "1c", 0.5, 0.5, 0]], "relaxed_in": "r²SCAN", "starting_structure": "a calculated one from the Alexandria database"}, "values": {"is_altermagnet": false, "largest_spin_moment_within_a_sphere_μB": 1.75, "best_other_order_less_best_altermagnet_meV_per_magnetic_atom": -139}, "ground_state": {"method": "r²SCAN", "program": "dft", "energy_above_hull_meV_per_atom": 63, "magnetic_order": "antiferromagnetic"}, "notes_on_the_results": {"notes": ["In the calculated order, spins are opposed in all of the V2–V2 pairs at 2.99 Å and in all at 3.17 Å. An element's sites are numbered as they come in the structure. The real crystal's pattern can be another.", "It isn't an altermagnet, since a translation takes one spin's atoms to the other's, which makes the two spins' bands the same at every k-point. Of the orders that were searched, the best altermagnet lies 139 meV per magnetic atom higher. That compares the best order of each sort on the structure and k-points of the search's rougher runs, and so leaves out what each gains by relaxing.", "The remaining notes are on the crystal's structure and ground state.", "The crystal lies 63 meV per atom above another structure of this formula, one from our own calculations in space group Fm-3m."]}}